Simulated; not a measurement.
{"formula": "Cs2Ce2MgSe6", "space_group": "C2/m", "property": "orbital make-up of the electronic states", "method": {"name": "r²SCAN+rVV10, with Löwdin's projections of the states", "program": "our DFT code", "known_error": "In our tests on 61 crystals, our DFT code and VASP agreed within 0.05 eV on a centre and 1 point on a share nine times in ten, but another choice of orbitals often changes a share by 10 to 60% of itself, and typically moves a centre by 0.1 eV, or by 0.3 for an early metal's d and 0.7 for a metal's p."}, "notes": ["Our DFT code projects the states on free atoms' orbitals, made orthogonal by Löwdin's method, and our own script averages over energy, so counts and shares are approximate.", "A shell's centre is the mean energy of the middle 80% of its filled states, over all its element's atoms, and its marks are the means around their 10% and 90% points. Its count includes its share of the bonds, so a formally empty shell has one too.", "Energies are from the valence-band top, and states are counted down to −12 eV, or −17 for Cs 5p, Ce 5d and Se 4p. A shell may have gaps between its marks, so its centre is a mean and needn't be a level. Weight in a distant band can pull a mark far out, and the centre too.", "The shares of the highest filled and the lowest empty state are means over any states that are degenerate with them. Those within 0.3 eV can differ, since a flatter band nearby can outweigh that state.", "The rest of the states lies in shells that aren't named, such as most elements' outer s, or in no orbital, as between the atoms. Most metals' empty p shells aren't projected on, so their neighbours' counts and shares take in part of that weight.", "The empty d shell of Cs isn't projected on, so the other atoms' shares take in part of that weight.", "The d shell of Ce is wide enough to take in part of the neighbours' states, so its weight in the filled states can be too high.", "These states are calculated without spin–orbit coupling, which would split Ce 4f, Cs 5p and Se 4p.", "The remaining notes are on the crystal's structure and ground state.", "r²SCAN leaves the 4f electron of trivalent Ce at the Fermi level, which can make an insulator a metal. A partly filled 4f shell has several states in r²SCAN, and a calculation can end in one that is up to 0.1 eV per atom above the lowest.", "The gap in r²SCAN+rVV10 is typically 20 to 30% too narrow, by our tests."], "caution": "The crystal's structure or ground state is in some doubt; see the notes after the results.", "values": {"filled_shells": {"Cs 5p": {"electrons_per_atom": 6.0, "centre_eV": -7.78, "lower_mark_eV": -8.1, "upper_mark_eV": -7.6}, "Ce 5d": {"electrons_per_atom": 2.1, "centre_eV": null, "lower_mark_eV": null, "upper_mark_eV": -0.7}, "Ce 4f": {"electrons_per_atom": 1.0, "centre_eV": -0.36, "lower_mark_eV": -1.2, "upper_mark_eV": -0.1}, "Se 4p": {"electrons_per_atom": 4.7, "centre_eV": -1.06, "lower_mark_eV": -2.2, "upper_mark_eV": -0.2}}, "shares_within_0.3_eV_of_the_valence_band_top_percent": {"Se 4p": 80, "Ce 4f": 16, "Ce 5d": 2, "the rest": 3}, "shares_within_0.3_eV_of_the_conduction_band_bottom_percent": {"Ce 4f": 97, "Se 4p": 2, "Ce 5d": 1, "the rest": 1}, "shares_of_the_highest_filled_state_percent": {"Se 4p": 67, "Ce 4f": 32, "the rest": 1}, "shares_of_the_lowest_empty_state_percent": {"Ce 4f": 100}}, "structure": {"cell": {"a": 7.191, "b": 12.392, "c": 8.776, "beta": 105.68}, "sites": [["Cs", "4g", 0, 0.1661, 0], ["Ce", "4h", 0, 0.3333, 0.5], ["Mg", "2c", 0, 0, 0.5], ["Se", "4i", 0.2683, 0, 0.3199], ["Se", "8j", 0.2252, 0.1643, 0.6814]], "relaxed_in": "r²SCAN+rVV10", "starting_structure": "a calculated one from the Alexandria database"}, "ground_state": {"method": "r²SCAN+rVV10", "program": "our DFT code", "energy_above_hull_meV_per_atom": 68, "magnetic_order": "none"}, "notes_on_the_results": {"notes": ["Part of Ce 5d lies far down, among the s bands, which pull its lower mark down to −11.1 eV, and can pull its centre too, which comes out at −2.51 eV, so neither is given as a value.", "The highest energy at which Cs 5p holds most of the states is −7.50 eV, and the next band begins 4.50 eV above that.", "The remaining notes are on the crystal's structure and ground state.", "Its Ce comes out tetravalent, with no moment, which is doubtful in a compound without N, O, F or Cl: in our tests Ce was trivalent in all 30 such compounds that had a gap and a measured structure, though most of their formulas ask for that. So the real crystal, if it exists, may have moments on Ce, and then a narrower gap or none, whatever the method's usual error."]}, "run_times": {"this_property": ["Our DFT code, r²SCAN+rVV10 single point with density of states (11 atoms, 48 k-points, 567-point k-mesh for the density of states): 60 s on 16 vCPUs (Intel Xeon)."]}}